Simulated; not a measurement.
{"formula": "CrTiTaO6", "space_group": "P4_2nm", "property": "surface energy and band edges", "of": {"face": "(1 0 0)", "termination": "3 O, with CrTiTa at 0.91 Å beneath it as cut"}, "method": {"name": "r²SCAN+U (U = 1 eV on Cr and 1.4 eV on Ti) on a slab, with HSE06 for the band edges that are marked so", "program": "dft", "known_error": "Magnets with a gap are untested, and on ten faces of other crystals ionisation energies were on average 0.8 eV too low in r²SCAN and 0.4 eV off in HSE06, and up to 1.7 and 1.1 too low. No slab in those tests had a U."}, "notes": ["The slab was started in the crystal's magnetic order, and no other was tried at the face.", "The band edges are the crystal's own, and leave out the face's states in the gap.", "The moments are sizes, for each element's outermost atoms, however deep those lie. Each is within a sphere whose radius is about 0.4 of its atom's shortest bond, so a change in that bond at the face changes the value by that alone.", "The cut breaks 4.8 Cr–O (2.00 Å), 4.8 Ta–O (2.00 Å) and 4.8 Ti–O (1.97 Å) bonds per nm², for the two new faces together.", "With a U, the d or f electrons at a face may have several states, and no other was sought.", "The slab is bare and stoichiometric. A learned potential (PET-OMat) chose its cut and starting positions, from which r²SCAN+U relaxed it, with its middle held. A reconstruction may have been missed.", "The values leave out spin–orbit coupling.", "The remaining notes are on the crystal's structure and ground state.", "In our tests on oxides, the gap in r²SCAN with a U missed measured ones by 0.5 eV on average, and was about as often too wide as too narrow.", "r²SCAN+U can choose the wrong magnetic order, or give one to a crystal that really has none."], "caution": "Some of these results are doubtful; see the notes after them.", "values": {"surface_energy_J_per_m2": 1.35, "ionisation_energy_eV": 7.55, "electron_affinity_eV": 5.27, "ionisation_energy_hse06_eV": 8.52, "electron_affinity_hse06_eV": 4.95, "gap_at_face_eV": 1.88, "filled_surface_states_above_valence_top_eV": 0.41, "tensile_surface_stress_averaged_over_directions_N_per_m": 0.4, "outer_atoms_move_out_from_slab_middle_A": {"O": 0.05}, "moment_within_spheres_of_topmost_atoms_μB": {"Cr": 2.36}, "their_moment_within_spheres_in_the_crystal_μB": {"Cr": 2.42}}, "structure": {"cell": {"a": 4.631, "c": 9.005}, "sites": [["Cr", "2a", 0, 0, 0], ["Ti", "2a", 0, 0, 0.3313], ["Ta", "2a", 0, 0, 0.667], ["O", "4c", 0.1951, 0.1951, 0.4992], ["O", "4c", 0.1949, 0.1949, 0.1687], ["O", "4c", 0.1985, 0.1985, 0.8316]], "relaxed_in": "r²SCAN+U (U = 1 eV on Cr and 1.4 eV on Ti)", "starting_structure": "a calculated one from the Materials Project", "slab": {"atoms": 108, "thickness_A": 27.8, "surface_cell": {"a": 4.63, "b": 9.01, "gamma": 90.0}}}, "ground_state": {"method": "r²SCAN+U", "program": "dft", "energy_above_hull_meV_per_atom": 0, "magnetic_order": "antiferromagnetic"}, "notes_on_the_results": {"notes": ["Those differ slightly, which adds to the error of any difference between the runs, and can by itself fail a check."]}, "run_times": {"this_property": ["The learned potential PET-OMat, first guess at the structure, which DFT may not use (36 atoms): 11 s on 4 vCPUs (Intel Xeon).", "The learned potential PET-OMat, screening and relaxations of candidate slabs, 5 runs: from 12 s (at most 96 atoms) to 10 min (at most 200 atoms, 8 faces) on 16 vCPUs (AMD EPYC), summing to 17 min.", "r²SCAN+U relaxation in a fixed cell, 4 runs (spin-polarised, cell with vacuum): from 1.9 min (72 atoms, 8 k-points, 8 steps) to 9.6 min (216 atoms, 4 k-points, 8 steps) on 16 vCPUs (AMD EPYC), summing to 19 min.", "r²SCAN+U single point, 9 runs (spin-polarised): from 18 s (36 atoms, 36 k-points) to 7.3 min (216 atoms, 6 k-points, cell with vacuum) on 16 vCPUs (AMD EPYC), summing to 19 min.", "r²SCAN+U single point with band energies, 3 runs (spin-polarised): from 19 s (36 atoms, 45 k-points, bands at 1 k-point) to 19 min (216 atoms, 6 k-points, bands at 14 k-points, cell with vacuum) on 16 vCPUs (AMD EPYC), summing to 28 min.", "HSE06 single point with band energies (36 atoms, 45 k-points, bands at 6 k-points, spin-polarised): 2.1 min on 32 vCPUs (AMD EPYC).", "HSE06 single point, 2 runs (spin-polarised, cell with vacuum): 4.5 min (72 atoms, 6 k-points) and 7.8 min (144 atoms, 2 k-points) on 16 vCPUs (AMD EPYC).", "r²SCAN+U single point (180 atoms, 6 k-points, spin-polarised, cell with vacuum): 48 min on 32 vCPUs (AMD EPYC).", "r²SCAN+U single point, out of memory (180 atoms, 36 k-points, spin-polarised, cell with vacuum): 1.9 min on 32 vCPUs (Intel Xeon).", "Together these used 53 vCPU-hours.", "These runs were for 3 cuts of its faces together."]}}